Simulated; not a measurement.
{"formula": "CsPbBr3", "space_group": "Pnma", "property": "the elastic constants, and the bulk, shear and Young's moduli", "method": {"name": "small strains, starting from the crystal as relaxed in r²SCAN+D4", "program": "our DFT code", "run_in": "r²SCAN+D4", "as_run": ["Our DFT code strained the relaxed crystal, in r²SCAN+D4."], "by_quantity": ["bulk modulus: r²SCAN+D4, Hill's mean"], "in_general": "The cell is strained slightly along each independent direction, its atoms are relaxed, and the elastic constants are read from the stresses, in the ground state's own method and magnetic order. The moduli are Hill's means for a dense polycrystal at 0 K. They say how a perfect crystal gives at first, and nothing of when it yields or breaks. Our DFT code, VASP or ABINIT gives the forces and stresses, and our own scripts fit the constants to them. Outside our DFT code they also relax the atoms, and they correct VASP's stress for its cutoff."}, "notes": ["Our DFT code strained the relaxed crystal, in r²SCAN+D4."], "values": {"bulk_modulus_in_GPa": 19, "shear_modulus_in_GPa": 7, "Young's_modulus_in_GPa": 19}, "structure": {"cell": {"a": 8.436, "b": 11.762, "c": 8.049}, "sites": [["Cs", "4c", 0.066, 0.25, 0.4793], ["Pb", "4a", 0, 0, 0], ["Br", "4c", 0.4926, 0.25, 0.571], ["Br", "8d", 0.2003, 0.5366, 0.6958]], "relaxed_in": "r²SCAN+D4", "starting_structure": "a measured one from the Crystallography Open Database"}, "notes_on_the_results": {"notes": ["Elastic constants in GPa (atoms relaxed under strains of about 1%, x along a and y in the plane of a and b): C₁₁ = 30.4, C₁₂ = 12.8, C₁₃ = 18.3, C₂₂ = 38.3, C₂₃ = 14.2, C₃₃ = 20.1, C₄₄ = 6.1, C₅₅ = 12.7, C₆₆ = 7.2.", "A polycrystal, by Hill's mean: bulk modulus 19.3 GPa, shear modulus 7.1 GPa, Young's modulus 19.0 GPa, Poisson's ratio 0.34.", "A scan of these strained cells with the program dftd4 found no sharp step in D4."]}, "run_times": {"this_calculation": ["Our DFT code, r²SCAN+D4 relaxation in a fixed cell for the elastic constants, 7 runs (20 atoms, 24 k-points): from 16 s (3 steps) to 71 s (5 steps) on 16 vCPUs, summing to 4.6 min.", "dftd4, D4 dispersion coefficients under strain (20 atoms): 1 s on 4 vCPUs (AMD EPYC).", "Together these used 74 vCPU-minutes."]}}